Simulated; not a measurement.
{"property": "core-level binding energies and their shifts (XPS)", "surface": "hydroxylated α-Al₂O₃(0001), with 15.3 bridging OH per nm²", "species": "What this step leaves on the surface.", "step": "Later ligand exchange, on hydroxylated α-Al₂O₃(0001), with 15.3 bridging OH per nm²: first AlBr₃ monomer binds at O–H and loses Br as HBr; and in this step the grafted group loses Br as HBr to another O–H", "equation": "O–H* + O–AlBr₂* → (O)₂AlBr* + HBr", "notation": "A star marks what is bound to the surface. The atoms before a grafted atom count the surface's hydrogens that its ligands have taken, and it may be bonded to more.", "molecules": ["AlBr₃, aluminium tribromide", "HBr, hydrogen bromide"], "structure_from": "r²SCAN+rVV10 in our DFT code relaxed it, after a search with a learned potential. In that functional the step's energy is +0.80 eV, where a negative one is downhill. That doesn't show that the step occurs, and the product may have lower forms.", "series": ["Core levels after a step on several surfaces: first AlBr₃ monomer binds at X–H and loses Br as HBr; and in this step the grafted group loses Br as HBr to another X–H, changing the surface", "Core levels after a step on hydroxylated α-Al₂O₃(0001), with 15.3 bridging OH per nm²: first AlL₃ binds at O–H and loses L as HL; and in this step the grafted group loses L as HL to another O–H, changing the ligand L", "Core levels after a step on hydroxylated α-Al₂O₃(0001), with 15.3 bridging OH per nm²: AlBr₃ monomer loses one Br after another, the first as it arrives from the gas, changing the number of ligands already lost"], "slab": "The slab was cut from the bulk crystal, with 4 Al–O₃–Al layers, of which the lowest is held. Each outer Al was replaced by three H. Its back is bare and relaxed. Here its cell has 50 Al, 84 O, 19 H and Br in all, on 1.37 nm², which makes 0.73 of the added species per nm².", "definition": "A binding energy is the energy that takes one electron out of that atom's core shell, with the other electrons relaxed and the nuclei held, as in the main line of an X-ray photoelectron spectrum (XPS). It counts from the clean face's vacuum level, with the substrate's own lines held where they are on the clean face, as spectra are aligned in practice. A measured spectrum counts from the sample's Fermi level, and so lies several eV lower, so it's the distances between the lines here, the substrate's included, that compare with one. A shift is this line less the other, so that a positive one is a higher binding energy. Its initial-state part is the change in the depth of the shell's Kohn–Sham level without a hole, and its final-state part is the rest, which is negative where the hole is better screened. Satellites, multiplets and vibrations are left out.", "method": "Plane-wave PAW DFT in VASP 6.6.1, in r²SCAN, HSE06 and PBEsol, all on that one structure, with a cutoff of 450 eV, real-space projectors, Gaussian smearing of 0.05 eV, the Γ point, and the Coulomb kernel cut off across the vacuum. The PAW files are Al_GW, O, H and Br_GW. Each energy is the difference of two self-consistent total energies, with and without the hole (ΔSCF). The hole is spherical and has no spin, and the rest of the core is frozen. The runs have no spin. The electron leaves the slab. Our own classical correction turns the thin slab, with a hole in every cell, into a thick solid with one hole. It treats the hole as a charge in a layered dielectric (after Komsa and Pasquarello, Phys. Rev. Lett. 110, 095505, 2013), whose permittivity is the slab's own answer to a field in r²SCAN. With a hole the bands' fillings are held, with few or no empty bands, so VASP's warnings of too few bands and of their order are expected. The energy is minimised until a step gains under 3 meV, or for at most 16 steps (twice, if those still gain over 30), in PBEsol from the ground state's orbitals, and then in each other functional from the last one's. That aims at the state which grows out of the ground state, though where the hole pulls an empty level down, electrons can drift into it. Charges are Bader's, from critic2, and count the hole's own. They're only a rough guide to a shift, since a hole makes its atom's basin swell, and the border between two atoms of one element moves easily. So a species' gain of Bader electrons overstates what the hole draws from the slab, most of all where its atom is bonded to the surface. A bond here is a distance within about 0.4 Å of the sum of two covalent radii. For H that is 0.3 Å, so a line's fragment may be named without an H that bridges to the surface.", "scale": "The calculation gives only differences, so each functional is made to match one measured line of each element, which no shift depends on: Al 2p3/2 at 72.7 eV from the Fermi level in aluminium (as given by Preobrajenski et al., 2021), with HSE06 made to match r²SCAN on AlCl3 gas instead; Br 3d5/2 at 77.36 eV in HBr gas (as given by Beach, 1985); O 1s at 539.9 eV in H2O gas (as given by Ozaki et al., 2016). ", "known_errors": "Our lab check was on OH, water and small molecules on oxides, half of them on TiO₂. r²SCAN missed 14 measured shifts between two lines of one element in one sample by 0.30 eV on average, or 11% of their mean size (HSE06 by 0.31 eV and PBEsol by 0.29 eV), and by 1.1 at most, and had the right sign in 14 of the 14 of 0.2 eV or more. It missed 4 distances between lines of unlike elements by 0.34 eV on average, or 0.16% (HSE06 by 0.26 eV and PBEsol by 0.53 eV), and by 0.5 at most. That met our own marks. It had no case like this one, with such a species on this sort of substrate, so these values' errors may be larger. The scale of Al is set in a metallic crystal, and carries over to other materials less well. On such scales r²SCAN's binding energies of gases were off from measurements by -0.1 to +0.1 eV for Sn, -1.2 to -0.3 eV for Ti, -1.1 to -0.3 eV for Cr, +0.3 to +0.4 eV for Fe and +0.2 to +0.9 eV for Co (at most 0.3%), and no other element was tested. A distance between such a line and another element's has that error too, and shifts between like compounds should be surer. On the molecules by which we chose the PAW files, r²SCAN's shifts differed on average from those of all-electron PySCF, whose whole core relaxes, by 0.15 eV for Al (6%; 6 molecules; 0.09 eV in the final-state part alone), 0.08 eV for Br (3%; 4 molecules; 0.01 eV in the final-state part alone) and 0.03 eV for O (2%; 8 molecules; 0.05 eV in the final-state part alone). In tests on a few insulators and semiconductors, a line moved by 0.03 eV on average and 0.16 at most with the holes twice as far apart, at the same coverage (21 holes, in PBEsol); by 0.03 eV on average and 0.10 at most with a thicker slab (9 holes, in PBEsol); by 0.01 eV on average and 0.08 at most with a finer k-mesh (15 holes, in PBEsol); by 0.03 eV on average and 0.13 at most with a cutoff of 600 eV and exact projectors (9 holes, in r²SCAN). Between our thin slabs of one compound, the distance of the substrate's own lines from each other varies by up to about 0.4 eV (0.7 in SrTiO₃). No shift of a surface species from a free molecule was checked against measurements, and such a one also has the error of the face's vacuum level. The lines are for this coverage, and include the field of the species in the other cells. In three PBEsol tests outside metals, a quarter of the coverage moved a line by 0.14 to 0.37 eV, or 14 to 27% of the species' change to the vacuum level. A line also depends on its structure: bonds 0.02 Å shorter moved one molecule's Hf 4f by 0.22 eV.", "substrate": {"about": "Its own lines are of a hole on one atom near the clean slab's middle, which is only 4 Å under its outermost atoms, moved by their initial-state shifts to the mean of that element's atoms there.", "binding_energy_eV": {"Al 2p3/2": {"r²SCAN": 77.52, "HSE06": 77.42, "PBEsol": 77.28}, "O 1s": {"r²SCAN": 534.24, "HSE06": 534.16, "PBEsol": 534.34}}, "standard_deviation_of_those_atoms'_levels_in_r²SCAN_eV": {"Al": 0.13, "O": 0.04}, "electronic_permittivity_in_the_slab's_middle_in_r²SCAN": 3.1, "change_of_the_vacuum_level_from_the_clean_face's_in_r²SCAN_eV": 0.99}, "lines": [{"line": "Al 2p3/2", "atom": "Al1", "which_is": "Al in AlBr, bonded to Br, and to 3 O of the surface", "atoms_like_it_with_itself": 1, "bond_lengths_ang": {"Br": [2.3], "surface O": [1.72, 1.73, 1.84]}, "height_over_the_clean_face's_outermost_heavy_atom_ang": 0.6, "binding_energy_eV": {"r²SCAN": 77.88, "HSE06": 77.82, "PBEsol": 77.71}, "shifts": [{"from": "the substrate's own line", "eV": {"r²SCAN": 0.36, "HSE06": 0.4, "PBEsol": 0.43}, "initial-state_part_in_r²SCAN_eV": 0.12, "final-state_part_in_r²SCAN_eV": 0.24}, {"from": "free AlBr3's Al bonded to 3 Br", "eV": {"r²SCAN": -4.39, "HSE06": -4.46, "PBEsol": -4.34}, "initial-state_part_in_r²SCAN_eV": -3.95, "final-state_part_in_r²SCAN_eV": -0.44}], "in_r²SCAN": {"bader_charge_without_and_with_the_hole_e": [2.45, 2.8], "species'_gain_of_bader_electrons_with_the_hole": 0.38, "correction_for_the_hole's_images_already_included_eV": 2.33}}, {"line": "Br 3d5/2", "atom": "Br2", "which_is": "Br in AlBr, bonded to Al", "atoms_like_it_with_itself": 1, "bond_lengths_ang": {"Al": [2.3]}, "height_over_the_clean_face's_outermost_heavy_atom_ang": 2.9, "binding_energy_eV": {"r²SCAN": 73.24, "HSE06": 73.23, "PBEsol": 73.27}, "shifts": [{"from": "free AlBr3's Br bonded to Al", "eV": {"r²SCAN": -3.19, "HSE06": -3.21, "PBEsol": -3.17}, "initial-state_part_in_r²SCAN_eV": -2.51, "final-state_part_in_r²SCAN_eV": -0.68}], "in_r²SCAN": {"bader_charge_without_and_with_the_hole_e": [-0.82, 0.04], "species'_gain_of_bader_electrons_with_the_hole": 0.13, "correction_for_the_hole's_images_already_included_eV": 2.56}}, {"line": "O 1s", "atom": "O3", "which_is": "surface O bonded to H and 2 Al, and to Al of the species", "atoms_like_it_with_itself": 1, "bond_lengths_ang": {"H": [0.97], "Al": [1.89, 2.15], "species Al": [1.84]}, "height_over_the_clean_face's_outermost_heavy_atom_ang": 0.1, "binding_energy_eV": {"r²SCAN": 537.06, "HSE06": 536.98, "PBEsol": 536.99}, "shifts": [{"from": "the substrate's own line", "eV": {"r²SCAN": 2.82, "HSE06": 2.83, "PBEsol": 2.65}, "initial-state_part_in_r²SCAN_eV": 2.05, "final-state_part_in_r²SCAN_eV": 0.77}], "in_r²SCAN": {"bader_charge_without_and_with_the_hole_e": [-1.52, -0.96], "correction_for_the_hole's_images_already_included_eV": 2.22}}, {"line": "O 1s", "atom": "O4", "which_is": "surface O bonded to 2 Al, and to Al of the species", "atoms_like_it_with_itself": 2, "bond_lengths_ang": {"Al": [1.8, 1.88], "species Al": [1.72]}, "height_over_the_clean_face's_outermost_heavy_atom_ang": 0.0, "binding_energy_eV": {"r²SCAN": 534.12, "HSE06": 534.04, "PBEsol": 534.22}, "shifts": [{"from": "the substrate's own line", "eV": {"r²SCAN": -0.12, "HSE06": -0.12, "PBEsol": -0.12}, "initial-state_part_in_r²SCAN_eV": -0.54, "final-state_part_in_r²SCAN_eV": 0.42}], "in_r²SCAN": {"bader_charge_without_and_with_the_hole_e": [-1.65, -0.93], "correction_for_the_hole's_images_already_included_eV": 2.2}}], "agreement_of_the_functionals": {"shifts_whose_sign_they_agree_on": 5, "shifts_whose_sign_they_disagree_on": 0, "their_mean_span": "0.08 eV, or 4% of the shifts' mean size"}, "clean_face's_top_atoms'_binding_energies_in_r²SCAN_eV": ["O bonded to H and 2 Al, 0.0 Å deep: 535.89", "Al bonded to 6 O, 0.9 Å deep: 77.47", "Al bonded to 6 O, 1.2 Å deep: 77.80", "O bonded to 4 Al, 2.2 Å deep: 534.48"], "structure": {"about": "In Å, with z along the outward normal. The atoms with lines are numbered, and the rest of the species and the slab's nearest atoms follow.", "cell_ang": [[12.576, 0.0, 0.0], [-6.288, 10.891, 0.0], [0.0, 0.0, 20.0]], "atoms": ["Al1 0.00 0.00 0.00", "Br2 -0.01 -0.08 2.30", "O3 1.67 -0.56 -0.53", "O4 -0.17 1.58 -0.66", "H 2.11 -1.09 0.15", "O -1.17 -1.08 -0.67", "Al -1.69 2.05 -1.51", "Al 0.98 2.53 -1.81", "Al 2.83 0.53 -1.55", "Al 1.92 -2.15 -1.95", "O 0.78 -2.93 -0.65", "H 0.94 3.69 0.22", "O -0.58 2.98 -2.78", "O 0.73 4.02 -0.65", "O 2.40 2.01 -0.64", "O 3.28 -2.61 -0.67", "O -1.43 0.58 -2.81", "O 3.08 -0.97 -2.77", "O 1.42 0.92 -2.76", "O 4.33 -0.01 -0.68", "O -2.85 0.92 -0.66", "H -2.66 0.75 0.26", "H 4.06 -2.02 -0.65", "O -2.14 3.59 -0.64", "O 0.34 -1.68 -2.79", "H -1.37 4.18 -0.59", "H 4.48 0.25 0.23", "Al -0.80 -2.63 -1.50"]}, "run_times": ["the ground state of a slab in VASP, in PBEsol and then r²SCAN and then HSE06, with its answer to a field (154 atoms): 1,364 s on 16 vCPUs (AMD EPYC).", "a core hole of a slab in VASP, in PBEsol and then r²SCAN and then HSE06, 4 runs (154 atoms): 589 to 1,023 s each on 16 vCPUs (Intel Xeon)."]}